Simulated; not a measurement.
{"formula": "BaSn2S5", "space_group": "Pccn", "property": "the gap and the moments in a hybrid functional", "method": {"name": "a hybrid functional, starting from the crystal as relaxed in r²SCAN+rVV10", "program": "dft", "settings": {"hybrid": "PBE0"}, "run_in": "PBE0", "as_run": ["The DFT code calculated the crystal as relaxed in r²SCAN+rVV10, with no atom moved, in PBE0, which has 25% exact exchange at every range, with the rest of exchange and correlation from PBE."], "in_general": "Bands and any moments are made self-consistent in the hybrid from the ground state's magnetic order, with atoms held and without spin–orbit coupling. The less a crystal screens, the more exact exchange it needs. In our tests against 125 nonmagnetic solids' measured gaps, HSE06 was mostly nearer where PBE0 gave under 5 eV, which averaged 0.5 too wide. PBE0 was nearer above. Beyond 6.5 eV both fell short. The DFT code gives the levels and the moments, and our own scripts find the band edges among them."}, "notes": ["The DFT code calculated the crystal as relaxed in r²SCAN+rVV10, with no atom moved, in PBE0, which has 25% exact exchange at every range, with the rest of exchange and correlation from PBE."], "values": {"band_gap_by_PBE0_in_eV": 3.18}, "structure": {"cell": {"a": 6.673, "b": 10.693, "c": 11.352}, "sites": [["Ba", "4c", 0.25, 0.25, 0.1979], ["Sn", "8e", 0.2463, 0.5597, 0.4716], ["S", "4d", 0.25, 0.75, 0.3438], ["S", "8e", 0.0499, 0.5287, 0.6505], ["S", "8e", 0.0708, 0.1357, 0.4364]], "relaxed_in": "r²SCAN+rVV10", "starting_structure": "a measured one from the Crystallography Open Database"}, "notes_on_the_results": {"notes": ["Band gap (PBE0): 3.18 eV, indirect, from a point near k = (0, 0, 0.39) to Γ. At their nearest, the two edges' k-points lie 0.22 Å⁻¹ apart. The least direct gap is 3.24 eV, at Γ. r²SCAN+rVV10's own gap is 1.97 eV, and its least direct gap is 2.04 eV. Here k is in the reciprocal axes of the conventional cell."]}, "run_times": {"this_calculation": ["PBE0 single point with band energies (32 atoms, 12 k-points, bands at 8 k-points): 3.2 min on 32 vCPUs (Intel Xeon)."]}}